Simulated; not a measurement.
{"formula": "Ag2MgSiSe3S", "space_group": "Cm", "property": "point defect", "of": {"defect": "Al on Mg's site"}, "method": {"name": "r²SCAN supercell at one k-point, searched from several starting structures in PBEsol, corrected for its size, and set against HSE06's band edges", "program": "VASP 6.6.1, with our DFT code for the band edges and the permittivity, and pydefect 0.10.1 for the correction", "known_error": "Twenty donors' levels were 0.15 eV from measured ones on average, but the seven deeper than 0.1 eV were 0.4 off and the worst 1.4; formation energies were 0.5 eV off for Schottky and Frenkel pairs, nearly all in halides, and a like calculation of neutral oxygen vacancies was 0.8 eV off."}, "notes": ["Charges from +1 to −1 were calculated, in a supercell of 48 atoms whose images lie 10.8 Å apart. There, at one mean-value k-point, away from Γ, VASP relaxed ten defect structures with PBEsol, and then, with r²SCAN, the best at each charge that the defect held. A relaxation stops, often at its first step in the second functional, once it is predicted to gain under 4 meV more in the first or 8 meV in the second, and that gain is counted. One that runs out of steps may have up to 50 meV left. The size correction (after Kumagai and Oba) uses a static permittivity of 8.3 to 8.6 by axis.", "Only the nearest neighbours are listed, so longer bonds may be left out.", "The remaining notes are on the crystal's structure and ground state.", "r²SCAN puts Cu's and Ag's filled d levels too high, so such a compound's gap is typically 0.6 to 1.1 eV too narrow, and can close."], "caution": "Some of these results are doubtful; see the notes after them.", "structure": {"cell": {"a": 7.998, "b": 8.095, "c": 7.183, "beta": 123.52}, "sites": [["Ag", "4b", 0, 0.2327, 0], ["Mg", "2a", 0.4898, 0, 0.482], ["Si", "2a", 1.0006, 0, 0.4858], ["Se", "2a", 0.6573, 0, 0.2548], ["Se", "4b", 0.1082, 0.2273, 0.7121], ["S", "2a", 0.1167, 0, 0.2787]], "relaxed_in": "r²SCAN", "starting_structure": "a calculated one from the Open Quantum Materials Database"}, "values": {"host_band_gap_eV": 1.9, "stable_charges": [1, 0], "further_charges_may_be_stable": true, "transition_levels": [{"charges": "+1/0", "above_valence_band_eV": null, "below_conduction_band_eV": null}], "formation_energy_with_fermi_level_at_valence_band_top_eV": {"+1": -0.21, "0": null, "-1": 3.65}, "formation_energy_with_fermi_level_in_mid_gap_eV": 0.74, "growth_for_these_energies": {"favours_the_defect": "most", "chemical_potentials_from_elements_at_0_K_eV": {"Al": -1.88, "Mg": -2.47}, "in_equilibrium_with": ["the phases into which the crystal would decompose, in its place", "elemental Ag", "solid Ag₈SiSe₆ from Alexandria", "solid Mg₂SiSe₄ from the Materials Project", "solid SiSe₂ (structure by analogy)", "solid AgAlSe₂ from the Materials Project"]}}, "ground_state": {"method": "r²SCAN", "program": "our DFT code", "energy_above_hull_meV_per_atom": 54, "magnetic_order": "none"}, "notes_on_the_results": {"notes": ["Aligned by the mean electrostatic potential, HSE06's valence-band top lies 0.41 eV below r²SCAN's, and its conduction-band bottom 0.16 eV above r²SCAN's, whose gap is 1.34 eV with the supercell's settings. Unless it is said below, a deep level stays put while those edges move, so its depth changes by that edge's shift.", "The level (+1/0) isn't settled: at a charge of 0, the search for a trapped electron found only one that has at most a quarter of its orbital on any one atom, and whose depth this method can't give. It isn't known whether the defect can turn negative.", "At a charge of +1, it has 1 S at 2.33 Å and 3 Se at 2.46 Å, where Mg had 1 S at 2.49 Å and 3 Se at 2.61 Å.", "At a charge of −1 it or the atoms near it can rearrange, but the best such structure that was found misses being stable by 0.10 eV where it comes nearest: it has 1 S at 2.47 Å, 2 Se at 2.54 to 2.64 Å and 2 Ag at 2.66 Å, where Mg had 1 S at 2.49 Å and 3 Se at 2.61 Å (of which 1 Se is now 3.58 Å away), and lies 1.2 Å off the site.", "These energies put the crystal 54 meV per atom above its competing phases of other formulas, so it is taken as level with them, which narrows the chemical potentials' range or fixes them.", "These further numbers aren't settled. By r²SCAN's own states, at +1, 0 and −1, (+1/0) lies 0.11 eV inside the conduction band. At a charge of 0 the search for a trapped electron found one that is bound by 0.04 eV, but only 25% of it lies on its leading atom. The distortion that traps the electron costs 0.52 eV, so that its light would peak at 1.35 eV.", "These numbers aren't settled, and are only for information. With the Fermi level at the valence-band top, the formation energy came out at 1.65 eV or less at a charge of 0. A bound isn't a run's energy, but that of the next charge with a weakly bound carrier added.", "With the Fermi level less than 0.21 eV above the valence-band top its energy is below zero, so it would form until it had pushed the Fermi level back. No growth is in equilibrium with so unstable a crystal. Its own atoms' chemical potentials are on average 0.05 eV higher than those that are used, and one element's may be many times that, which would shift the formation energies, but not the levels."]}, "run_times": {"this_property": ["Our DFT code, r²SCAN single point (8 atoms, 60 k-points): 12 s on 4 vCPUs (AMD EPYC).", "Our DFT code, HSE06 single point with band energies (8 atoms, 75 k-points, bands at 1 k-point): 1.7 min on 16 vCPUs (AMD EPYC).", "Our DFT code, r²SCAN single point with band energies (8 atoms, 100 k-points, bands at 4 k-points): 18 s on 4 vCPUs (AMD EPYC).", "Our DFT code, r²SCAN DFPT Γ-point phonons, permittivity and Born charges with their ground state (8 atoms, 128 k-points, further k-points of its own for the field's response): 88 s on 16 vCPUs (AMD EPYC).", "pydefect, finite-size charge corrections, 15 runs: 2 to 4 s each on 4 vCPUs, summing to 43 s.", "Its runs, timed or not, include those on the perfect crystal, and any on an element, but not those behind its hull of competing phases."]}}